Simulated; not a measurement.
{"formula": "Sc4PdGa12", "space_group": "Im-3m", "property": "relaxed structure and formation energy", "method": {"name": "r²SCAN", "program": "dft", "known_error": "On alloys and other crystals with few anions or none in our tests, it missed measured formation enthalpies by 0.05 eV per atom and volumes by 1.5% on average. Its competing phases and elements may have used any of our builds. Put on one zero, their energies agreed within 0.13 meV per atom in nine of ten, but about one magnetic run in fifty ended in another state."}, "notes": ["A learned potential took the relaxation's first steps, and DFT finished it. No distortion of lower symmetry was looked for, except any that an order of spins or orbitals brings, so the crystal may be unstable against one.", "The hull is built from a list of measured and predicted phases of these elements, in the same method. Most of those were relaxed by a learned potential and then loosely by DFT, which in a few left the potential's cell as it was.", "In our tests the cohesive energies of 22 transition metals missed by 0.4 eV per atom on average, and a compound carries its elements' errors in proportion.", "The states at the Fermi level are averaged over about 0.1 eV.", "A label such as Ga1 counts that element's sites, in the structure's order.", "The formation energy is relative to hcp Sc (ferromagnetic in r²SCAN, unlike the real metal; the moments lower that metal by about 40 meV per Sc atom), fcc Pd (ferromagnetic in r²SCAN, unlike the real metal; the moments lower that metal by about 10 meV per Pd atom) and α-Ga.", "Our list of phases has no other structure of this formula, so none was compared."], "values": {"formation_energy_eV_per_atom": -0.553, "energy_above_hull_meV_per_atom": 3, "cohesive_energy_eV_per_atom": 3.75, "band_gap_eV": 0.0, "states_at_fermi_level_per_eV_per_atom": 0.21, "unenhanced_sommerfeld_coefficient_mJ_per_K2_per_mol_of_atoms": 0.49, "density_g_per_cm3": 6.45, "volume_Å3_per_atom": 17.0, "magnetic_order": "none", "dimensions_of_bonding": 3, "is_polar": false, "nearest_neighbours_Å": {"Pd–Ga": 2.47, "Ga–Ga": 2.69, "Sc–Ga": 2.94}, "neighbours": {"Sc": "12 Ga (6 at 2.94 and 6 at 2.97 Å) [cuboctahedron]", "Pd": "6 Ga at 2.47 Å [octahedron]", "Ga1": "8 Ga (4 at 2.69 and 4 at 2.94 Å) and 4 Sc at 2.94 Å [cuboctahedron]", "Ga2": "1 Pd at 2.47 Å, 4 Ga at 2.69 Å and 4 Sc at 2.97 Å"}, "shortest_distances_of_other_pairs_Å": {"Sc–Pd": 3.61}, "lowest_mixture_of_other_formulas": [{"formula": "ScGa3", "space_group": "Pm-3m", "share_of_atoms": 0.549, "formation_energy_eV_per_atom": -0.513, "structure_is_from": "the Materials Project"}, {"formula": "ScPdGa5", "space_group": "P4/mmm", "share_of_atoms": 0.275, "formation_energy_eV_per_atom": -0.491, "structure_is_by_analogy": true}, {"formula": "Sc3PdGa5", "space_group": "P-62m", "share_of_atoms": 0.176, "formation_energy_eV_per_atom": -0.79, "structure_is_by_analogy": true}], "energy_above_that_mixture_meV_per_atom": 3}, "structure": {"cell": {"a": 8.329}, "sites": [["Sc", "8c", 0.25, 0.25, 0.25], ["Pd", "2a", 0, 0, 0], ["Ga", "12d", 0.25, 0, 0.5], ["Ga", "12e", 0.2963, 0, 0]], "relaxed_in": "r²SCAN", "before_relaxation": {"source": "a calculated one from the Alexandria database", "space_group": "Im-3m", "cell": {"a": 8.404}, "sites": [["Sc", "8c", 0.25, 0.25, 0.25], ["Pd", "2a", 0, 0, 0], ["Ga", "12d", 0.25, 0, 0.5], ["Ga", "12e", 0.2955, 0, 0]]}}, "notes_on_the_results": {"notes": ["The relaxed crystal is itself among the listed phases, one built by analogy with a form of Lu₄PdGa₁₂.", "No moments survive from a start with parallel spins."]}, "run_times": {"relaxation_and_ground_state": ["The learned potential PET-MAD, first guess at the structure, which DFT may not use (17 atoms): 11 s on 4 vCPUs (AMD EPYC).", "r²SCAN single point, 4 runs (17 atoms): from 9 s (5×5×5 k-mesh, light settings) to 18 s (7×7×7 k-mesh) on 4 vCPUs (AMD EPYC), summing to 58 s.", "r²SCAN relaxation (17 atoms, 5×5×5 k-mesh, 4 steps): 5 s on 16 vCPUs (AMD EPYC).", "r²SCAN single point with band energies (17 atoms, 6×6×6 k-mesh, bands at 47 k-points): 10 s on 16 vCPUs (AMD EPYC).", "Together these used 8.6 vCPU-minutes."]}}